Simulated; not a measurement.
{"formula": "BaCuP", "space_group": "P-6m2", "property": "spin–orbit splittings at the band edges", "method": {"name": "r²SCAN with spin–orbit coupling", "program": "dft", "known_error": "In our tests on 11 semiconductors with no atom heavier than tellurium, r²SCAN's split-off energies were typically 5% under the measured ones (in Carrier and Wei, arXiv:cond-mat/0403409), while its gaps are usually too narrow, and its spin splittings have had only one test against measurement (Sakano et al., arXiv:1205.3005)."}, "notes": ["The bands, and so the gap, were made self-consistent with spin–orbit coupling, with no atom moved.", "Coordinates of k are in the reciprocal axes of the conventional cell."], "caution": "The crystal's structure or ground state is in some doubt; see the notes after the results.", "values": {"r²SCAN_gap_without_the_coupling_eV": 0.15, "r²SCAN_gap_with_the_coupling_eV": 0.11, "valence_top_at": "A", "conduction_bottom_at": "near k = (0.5, 0, 0.29)", "valence_spin_splitting_meV": 0, "valence_spin_splitting_coefficient_α_eV_Å": "under 0.05", "conduction_spin_splitting_meV": 47}, "structure": {"cell": {"a": 4.176, "c": 4.614}, "sites": [["Ba", "1a", 0, 0, 0], ["Cu", "1d", "1/3", "2/3", 0.5], ["P", "1f", "2/3", "1/3", 0.5]], "relaxed_in": "r²SCAN", "starting_structure": "a calculated one from the Open Quantum Materials Database"}, "ground_state": {"method": "r²SCAN", "program": "dft", "energy_above_hull_meV_per_atom": 0, "magnetic_order": "none"}, "notes_on_the_results": {"notes": ["Without the coupling, neither edge is a threefold level that lies clear of the other bands, so no split-off energy is given.", "Spins at the valence edge: the band's two branches lie within 1 meV of each other. Near A they have no splitting that is linear in k, or one with a coefficient under 0.05 eV Å.", "Spins at the conduction edge: the band's two branches lie 47 meV apart. The edge is a valley away from the k-points at which time reversal makes them meet, so it has no linear coefficient. Of such points the band comes nearest to the edge at M, 38 meV higher, near which its branches part by 2αk, with α of 0.07 eV Å along [0 1 0] and next to nothing across it.", "The remaining notes are on the crystal's structure and ground state.", "In r²SCAN, a gap as narrow as this crystal's is often half the real one, or less."]}, "run_times": {"this_property": ["r²SCAN+SOC single point with band energies (3 atoms, 294 k-points, with a search for the band edges over many further k-points): 21 s on 4 vCPUs (AMD EPYC)."]}}